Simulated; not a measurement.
{"formula": "CsNiPaSe3", "space_group": "P2_1/m", "property": "Bader charges", "method": {"name": "r²SCAN+rVV10, with Bader's analysis of the density", "program": "our DFT code", "known_error": "In our tests on over 100 crystals, our DFT code's and VASP's mean charges of an element differed by 0.01 e in the median, and by about 0.3 e at most, in perchlorates, where our DFT code's match a calculation with all the electrons."}, "notes": ["Sites are numbered by element in the order of the structure's list, and are given only where an element's atoms differ by 0.05 e or more.", "A Bader charge is not an oxidation state: in a salt it's usually smaller, and in an alloy it also counts how the atoms share the space.", "Our own script averages the atoms' charges, and gives any maximum of the density on a bond between two like atoms of a non-metal or metalloid to those atoms.", "Electrons between the atoms, as in an electride, count as an atom's unless the density has a maximum there.", "The values leave out spin–orbit coupling.", "The remaining notes are on the crystal's structure and ground state.", "Few compounds of Pa have been made, so a missing competing phase is likelier than usual.", "A partly filled 5f shell has several states in r²SCAN, and a calculation can end in one that is up to 0.1 eV per atom above the lowest, with another gap and another ranking of the magnetic orders.", "r²SCAN puts the filled 5f levels of protactinium too high and the empty ones too low, which can close a gap, and then makes its magnetic order unreliable.", "Without a U, r²SCAN+rVV10 can turn an insulating sulfide or selenide with moments into a metal, as r²SCAN did GaV₄S₈ in our tests, though most such metals had no gap in HSE06 either."], "caution": "The crystal's structure or ground state is in some doubt; see the notes after the results.", "values": {"mean_charges_e": {"Cs": 0.79, "Ni": 0.16, "Pa": 2.02, "Se": -0.99}, "charges_of_unlike_sites_e": {"Se1": -1.0, "Se2": -1.11, "Se3": -0.86}, "mean_basin_volumes_Å3": {"Cs": 36.6, "Ni": 14.1, "Pa": 20.2, "Se": 32.7}}, "structure": {"cell": {"a": 9.622, "b": 4.01, "c": 9.925, "beta": 114.61}, "sites": [["Cs", "2e", 0.2255, 0.25, 0.2619], ["Ni", "2e", 0.0984, 0.25, 0.6194], ["Pa", "2e", 0.6977, 0.25, 0.1702], ["Se", "2e", 0.1152, 0.25, 0.865], ["Se", "2e", 0.5269, 0.25, 0.8491], ["Se", "2e", 0.8227, 0.25, 0.4692]], "relaxed_in": "r²SCAN+rVV10", "starting_structure": "a calculated one from the Alexandria database"}, "ground_state": {"method": "r²SCAN+rVV10", "program": "our DFT code", "energy_above_hull_meV_per_atom": 63, "magnetic_order": "ferrimagnetic", "kind_of_order_is_decided_in_this_method": false}, "notes_on_the_results": {"notes": ["The basins leave out 3% of the cell, where the density is under 0.001 electrons per bohr³.", "The remaining notes are on the crystal's structure and ground state.", "The ground state's moments on protactinium are the spins alone, without the orbital moments that spin–orbit coupling brings. The real moments on protactinium, and their order, may be quite different, or they may vanish.", "DFT often gives a metal weak moments that the real one lacks, so this one's may not be real.", "Spin–orbit coupling takes the ground state's density of states at the Fermi level from 0.32 to 0.45 per eV per atom.", "Spin–orbit coupling takes the ground state's largest spin moment from 0.29 to 0.19 μB."]}, "run_times": {"this_property": ["Our DFT code, r²SCAN+rVV10 single point with Bader charges (12 atoms, 280 k-points, spin-polarised): 3.2 min on 16 vCPUs (Intel Xeon)."]}}